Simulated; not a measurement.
{"formula": "HgZn2NpO6", "space_group": "P-1", "property": "electric field gradients and quadrupole couplings", "method": {"name": "r²SCAN", "program": "dft", "known_error": "These runs use the DFT code's usual PAW data, as the ground state did."}, "notes": ["The gradients are for atoms at rest. Vzz is the tensor's principal value of largest size. A coupling is the size of eQVzz/h, for the isotope's tabulated quadrupole moment Q (Stone, IAEA, INDC(NDS)-0833, 2021). A site's number counts its element's sites in the structure's order.", "Spin–orbit coupling is left out, which can move the gradients at and beside Hg and Np. In our tests it moved some heavy elements' by next to nothing, and Bi's in Bi₂Se₃ by over half.", "We haven't compared a gradient at Hg with measurement, so the known error doesn't cover it.", "The gradients are those of the magnetic state, whose order, uneven filling of the orbitals or slight distortion can give a site a gradient or an asymmetry that the structure's symmetry forbids. Where it makes a site's atoms differ, the largest is given. An NQR line leaves out the hyperfine field of that order, which would split it.", "The remaining notes are on the crystal's structure and ground state.", "A partly filled 5f shell has several states in r²SCAN, and a calculation can end in one that is up to 0.1 eV per atom above the lowest, with another gap and another ranking of the magnetic orders.", "The ground state's moments on neptunium are the spins alone, without the orbital moments that spin–orbit coupling brings. The real moments on neptunium, and their order, may be quite different, or they may vanish.", "r²SCAN puts the filled 5f levels of neptunium too high and the empty ones too low, so the real gap may be much wider than r²SCAN's, as it was by 1.5 to 2 eV in our tests of three dioxides.", "With spin–orbit coupling a gap in r²SCAN is usually too narrow, so it needn't be nearer the real one than the gap without.", "r²SCAN can choose the wrong magnetic order, or give one to a crystal that really has none."], "caution": "Some of these results are doubtful; see the notes after them.", "structure": {"cell": {"a": 5.533, "b": 5.758, "c": 5.817, "alpha": 118.57, "beta": 97.33, "gamma": 108.33}, "sites": [["Hg", "1a", 0, 0, 0], ["Zn", "2i", 0.1691, 0.4958, 0.7159], ["Np", "1f", 0.5, 0, 0.5], ["O", "2i", 0.2268, 0.6349, 0.4661], ["O", "2i", 0.2384, 0.8304, 0.078], ["O", "2i", 0.3016, 0.2182, 0.6774]], "relaxed_in": "r²SCAN", "starting_structure": "a calculated one from the Alexandria database"}, "values": {"sites": {"Hg": {"Vzz_1e21_V_per_m2": -65.3, "asymmetry": 0.12, "Vzz_axis": "towards a neighbouring O", "isotope": "201Hg", "quadrupole_coupling_size_MHz": 611, "highest_NQR_line_MHz": 306}, "Zn": {"Vzz_1e21_V_per_m2": 5.86, "asymmetry": 0.64, "isotope": "67Zn", "quadrupole_coupling_size_MHz": 17.3, "highest_NQR_line_MHz": 4.86}, "Np": {"Vzz_1e21_V_per_m2": null}, "O1": {"Vzz_1e21_V_per_m2": -4.7, "asymmetry": 0.26, "isotope": "17O", "quadrupole_coupling_size_MHz": 2.91, "highest_NQR_line_MHz": 0.861}, "O2": {"Vzz_1e21_V_per_m2": 9.67, "asymmetry": 0.85, "isotope": "17O", "quadrupole_coupling_size_MHz": 5.98, "highest_NQR_line_MHz": 1.62}, "O3": {"Vzz_1e21_V_per_m2": 5.71, "asymmetry": 0.42, "isotope": "17O", "quadrupole_coupling_size_MHz": 3.53, "highest_NQR_line_MHz": 1.03}}}, "ground_state": {"method": "r²SCAN", "program": "dft", "energy_above_hull_meV_per_atom": 24, "magnetic_order": "antiferromagnetic"}, "notes_on_the_results": {"notes": ["In 10²¹ V/m², Vzz comes out as −26.1 (asymmetry 0.95) at Np. That isn't given as a value, since the f shell may be partly filled, and this calculation can't be relied on for which of its orbitals are filled.", "Where the asymmetry is near 1, Vzz's sign and axis say little."]}, "run_times": {"this_property": ["r²SCAN single point with electric field gradients (20 atoms, 147 k-points, spin-polarised): 30 s on 16 vCPUs (Intel Xeon)."]}}